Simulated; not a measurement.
{"formula": "SrMg2Ti2O7", "space_group": "Imm2", "property": "lattice thermal conductivity", "of": {"temperature_K": 300}, "method": {"name": "harmonic phonons by finite displacements in r²SCAN", "program": "Our DFT code for the forces and phonopy 4.13 for the interpolation, with our own scripts for the force constants and sums", "known_error": "In our tests of r²SCAN, 11 of 136 crystals with a measured structure had an imaginary mode, and in 7 crystals whose lowest mode was at 20i to 73i cm⁻¹, VASP's lay within 9 cm⁻¹ of it."}, "notes": ["The remaining notes are on the crystal's structure and ground state.", "The gap in r²SCAN is typically 20 to 30% too narrow, by our tests."], "structure": {"cell": {"a": 3.959, "b": 16.518, "c": 4.071}, "sites": [["Sr", "2a", 0, 0, 0], ["Mg", "4d", 0, 0.2502, 0.4616], ["Ti", "4d", 0, 0.3859, 1.0019], ["O", "2b", 0, 0.5, 0.9427], ["O", "4d", 0, 0.1177, 0.459], ["O", "4d", 0, 0.2671, 0.9584], ["O", "4d", 0, 0.3834, 0.4473]], "relaxed_in": "r²SCAN", "starting_structure": "a calculated one from the Alexandria database"}, "values": {"conductivity_W_per_m_K": null}, "ground_state": {"method": "r²SCAN", "program": "our DFT code", "energy_above_hull_meV_per_atom": 39, "magnetic_order": "none"}, "notes_on_the_results": {"notes": ["No conductivity was calculated, since the Boltzmann equation needs every phonon to be real.", "There are imaginary modes at 3 of the 5 wavevectors that were calculated. The lowest calculated mode is 133i cm⁻¹ at Γ. It has 51% of its kinetic energy on Ti and 41% on O, and moves the atoms mostly along a. So the crystal would distort at 0 K, unless zero-point motion prevents it. Heat can make such a structure stable, which harmonic phonons can't show."]}, "run_times": {"this_property": ["Our DFT code, r²SCAN single point, 25 runs (12 atoms, 192 k-points): 23 to 31 s each on 4 vCPUs (AMD EPYC), summing to 11 min.", "Our DFT code, r²SCAN single point, 73 runs (24 atoms, 96 k-points): 12 to 21 s each on 16 vCPUs (AMD EPYC), summing to 20 min.", "Our DFT code, r²SCAN DFPT permittivity and Born charges with their ground state (12 atoms, 64 k-points, further k-points of its own for the field's response): 15 s on 16 vCPUs (AMD EPYC).", "phonopy, phonon spectrum and thermal properties from given force constants (12 atoms): 5 s on 4 vCPUs (AMD EPYC).", "phonopy, phonon density of states from given force constants (12 atoms): 3 s on 4 vCPUs (AMD EPYC).", "Together these used 6.1 vCPU-hours."]}}